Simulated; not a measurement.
{"formula": "La2Ni5Ir5", "space_group": "Pmmm", "property": "Bader charges", "method": {"name": "r²SCAN, with Bader's analysis of the density", "program": "our DFT code", "known_error": "In our tests on over 100 crystals, our DFT code's and VASP's mean charges of an element differed by 0.01 e in the median, and by about 0.3 e at most, in perchlorates, where our DFT code's match a calculation with all the electrons."}, "notes": ["Sites are numbered by element in the order of the structure's list, and are given only where an element's atoms differ by 0.05 e or more.", "A Bader charge is not an oxidation state: in a salt it's usually smaller, and in an alloy it also counts how the atoms share the space.", "Our own script averages the atoms' charges, and gives any maximum of the density on a bond between two like atoms of a non-metal or metalloid to those atoms.", "Electrons between the atoms, as in an electride, count as an atom's unless the density has a maximum there.", "The values leave out spin–orbit coupling."], "structure": {"cell": {"a": 4.022, "b": 5.273, "c": 8.944}, "sites": [["La", "1a", 0, 0, 0], ["La", "1g", 0, 0.5, 0.5], ["Ni", "1d", 0.5, 0, 0.5], ["Ni", "2q", 0, 0, 0.3442], ["Ni", "2r", 0, 0.5, 0.1684], ["Ir", "1f", 0.5, 0.5, 0], ["Ir", "4v", 0.5, 0.2458, 0.2534]], "relaxed_in": "r²SCAN", "starting_structure": "a calculated one from the Alexandria database"}, "values": {"mean_charges_e": {"La": 1.63, "Ni": -0.01, "Ir": -0.64}, "charges_of_unlike_sites_e": {"La1": 1.66, "La2": 1.61, "Ni1": -0.08, "Ni2": -0.03, "Ni3": 0.05, "Ir1": -0.57, "Ir2": -0.66}, "mean_basin_volumes_Å3": {"La": 18.9, "Ni": 11.6, "Ir": 18.7}}, "ground_state": {"method": "r²SCAN", "program": "our DFT code", "energy_above_hull_meV_per_atom": 1, "magnetic_order": "none"}, "run_times": {"this_property": ["Our DFT code, r²SCAN single point with Bader charges (12 atoms, 448 k-points): 70 s on 4 vCPUs (AMD EPYC)."]}}